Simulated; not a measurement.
{"formula": "BaZnP2O7", "space_group": "P-1", "property": "the electronic and static permittivities, Born charges and optical vibrations at Γ", "method": {"name": "the dielectric response, starting from the crystal as relaxed in PBE", "program": "our DFT code", "run_in": "PBE", "as_run": ["Our DFT code calculated the response to a field and the vibrations at Γ by perturbation theory in PBE, for the relaxed crystal."], "by_quantity": ["birefringence: PBE, of the electrons alone, at long wavelengths; in size", "refractive index: PBE, of the electrons alone, at long wavelengths"], "in_general": "Perturbation theory gives the electronic permittivity and, except in most magnets, the Born charges. Where it can't take the ground state's functional, another stands in. Harmonic vibrations give the ions' part. Against measurements, r²SCAN's electronic permittivity was typically 5% off (HSE06's 2%), at worst 31% high or 66% low, and the top frequency 3%. Across 120 crystals, r²SCAN's static permittivity was typically 4% off below 20, and 21% above. Our DFT code gives the electrons' response and force constants. A repeat uses VASP. Our own scripts take slopes where runs give only forces or Berry phases, impose symmetry and sum rules, find the modes, and apply Gonze and Lee's formulas."}, "notes": ["Our DFT code calculated the response to a field and the vibrations at Γ by perturbation theory in PBE, for the relaxed crystal."], "structure": {"cell": {"a": 5.377, "b": 7.612, "c": 7.666, "alpha": 102.79, "beta": 93.55, "gamma": 94}, "sites": [["Ba", "2i", 0.1986, 0.2814, 0.4352], ["Zn", "2i", 0.2033, 0.1099, 0.8927], ["P", "2i", 0.2995, 0.768, 0.2819], ["P", "2i", 0.2958, 0.6953, 0.8949], ["O", "2i", 0.0737, 0.8851, 0.2959], ["O", "2i", 0.117, 0.85, 0.9007], ["O", "2i", 0.2095, 0.5348, 0.7453], ["O", "2i", 0.2684, 0.6327, 0.0832], ["O", "2i", 0.2975, 0.6503, 0.4187], ["O", "2i", 0.4281, 0.2322, 0.1065], ["O", "2i", 0.4504, 0.1157, 0.7021]], "relaxed_in": "PBE", "starting_structure": "a measured one from the Crystallography Open Database"}, "values": {"electronic_permittivity": 2.94, "static_permittivity": 10.1, "refractive_index": 1.714, "birefringence": 0.067, "lowest_optical_vibration_at_Γ_in_cm⁻¹": 51, "highest_vibration_at_Γ_without_the_longitudinal_shift_in_cm⁻¹": 1171, "highest_vibration_at_Γ_with_the_longitudinal_shift_in_cm⁻¹": 1204}, "notes_on_the_results": {"notes": ["Electronic permittivity ε∞, with the ions held: principal values of 2.81, 2.96 and 3.04, with a mean of 2.94. Well below the gap and above the vibrations, the mean gives a refractive index of 1.714, and the birefringence is 0.067.", "Born charges in e, as means over directions, with their range over an element's sites: Ba +2.83, Zn +2.26, P +3.34 to +3.39, O −1.78 to −1.63.", "Static permittivity, with the ions free and the cell held: principal values of 8.05, 10.4 and 12.0, with a mean of 10.1. Of the 7.20 that the ions add to the mean, 1.61 comes from the vibration at 97 cm⁻¹ (kinetic energy 57% O, 21% Ba and 15% P), 0.92 from that at 80 cm⁻¹ (53% Ba, 25% O and 15% Zn) and 0.84 from that at 123 cm⁻¹ (56% O, 18% Ba, 14% Zn and 13% P). The lowest vibration that adds 0.1 or more is at 68 cm⁻¹ (46% Ba, 25% Zn and 24% O), and adds 0.73. The polar vibrations' mean frequency, weighted by what each adds and taken over inverse squares, is 108 cm⁻¹.", "Optical vibrations at Γ, without the longitudinal shift, run from 51 to 1171 cm⁻¹, and number 63. The lowest one's kinetic energy is 37% Zn, 27% O and 27% Ba, and the highest one's 57% O and 43% P. With the field that a long polar wave brings, the highest frequency in any direction is 1204 cm⁻¹."]}, "run_times": {"this_calculation": ["Our DFT code, PBE DFPT Γ-point phonons, permittivity and Born charges with their ground state (22 atoms, 36 k-points): 4.8 min on 16 vCPUs (Intel Xeon)."]}}